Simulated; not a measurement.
{"formula": "PbAlO(BO3)", "space_group": "Pnma", "property": "the elastic constants, and the bulk, shear and Young's moduli", "method": {"name": "small strains, starting from the crystal as relaxed in PBE+D3", "program": "our DFT code", "run_in": "PBE+D3", "as_run": ["Our DFT code strained the relaxed crystal, in PBE+D3."], "by_quantity": ["bulk modulus: PBE+D3, Hill's mean"], "in_general": "The cell is strained slightly along each independent direction, its atoms are relaxed, and the elastic constants are read from the stresses, in the ground state's own method and magnetic order. The moduli are Hill's means for a dense polycrystal at 0 K. They say how a perfect crystal gives at first, and nothing of when it yields or breaks. Our DFT code, VASP or ABINIT gives the forces and stresses, and our own scripts fit the constants to them. Outside our DFT code they also relax the atoms, and they correct VASP's stress for its cutoff."}, "notes": ["Our DFT code strained the relaxed crystal, in PBE+D3."], "caution": "Some of these results are doubtful; see the notes after them.", "values": {"bulk_modulus_in_GPa": 82, "shear_modulus_in_GPa": 48, "Young's_modulus_in_GPa": 121}, "structure": {"cell": {"a": 6.899, "b": 5.777, "c": 8.163}, "sites": [["Pb", "4c", 0.0539, 0.25, 0.3614], ["Al", "4a", 0, 0, 0], ["B", "4c", 0.2722, 0.25, 0.7576], ["O", "4c", 0.1697, 0.25, 0.9034], ["O", "4c", 0.3977, 0.25, 0.3914], ["O", "8d", 0.1743, 0.5433, 0.1843]], "relaxed_in": "PBE+D3", "starting_structure": "a measured one from the Crystallography Open Database"}, "notes_on_the_results": {"notes": ["Elastic constants in GPa (atoms relaxed under strains of about 1%, x along a and y in the plane of a and b): C₁₁ = 82.6, C₁₂ = 34.6, C₁₃ = 85.4, C₂₂ = 226, C₂₃ = 69.0, C₃₃ = 148, C₄₄ = 86.7, C₅₅ = 72.4, C₆₆ = 55.1.", "A polycrystal, by Hill's mean: bulk modulus 82.2 GPa, shear modulus 48.1 GPa, Young's modulus 121 GPa, Poisson's ratio 0.26. The crystal is so anisotropic that the mean is only a rough guide, since Reuss's and Voigt's bounds put the shear modulus between 35.4 and 60.7 GPa."]}, "run_times": {"this_calculation": ["Our DFT code, PBE+D3 relaxation in a fixed cell for the elastic constants, 7 runs (28 atoms, 72 k-points): from 6 s (1 step) to 20 s (5 steps) on 16 vCPUs, summing to 1.8 min."]}}